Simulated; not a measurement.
{"formula": "Sc4NiAg3", "space_group": "P4/mmm", "property": "plasma frequency and Fermi velocity", "method": {"name": "r²SCAN", "program": "The DFT code and BoltzTraP2 26.3.1", "known_error": "In our tests on 28 metals, its plasma frequencies missed the measured ones by 13% in the median and were mostly too high, most of all in the magnets Fe and FeSn, at 1.7 and 2.6 times the measured."}, "notes": ["BoltzTraP2 interpolated the bands from 360 irreducible k-points. The sums over the Fermi surface are at 300 K, without spin–orbit coupling. The plasma frequency is Drude's, unscreened. All electrons are taken to have one mean free path λ, which isn't calculated. Correlations that make electrons heavier are left out."], "structure": {"cell": {"a": 3.294, "c": 13.851}, "sites": [["Sc", "2g", 0, 0, 0.1085], ["Sc", "2g", 0, 0, 0.3699], ["Ni", "1c", 0.5, 0.5, 0], ["Ag", "1d", 0.5, 0.5, 0.5], ["Ag", "2h", 0.5, 0.5, 0.2404]], "relaxed_in": "r²SCAN", "starting_structure": "a calculated one from the Alexandria database"}, "values": {"plasma_frequency_eV": 5.26, "rms_fermi_velocity_1e5_m_per_s": 5.27, "resistivity_times_mean_free_path_1e-16_ohm_m2": 9.75}, "ground_state": {"method": "r²SCAN", "program": "dft", "energy_above_hull_meV_per_atom": 11, "magnetic_order": "none"}, "notes_on_the_results": {"notes": ["On their own k-mesh, these sums have 0.72 states per eV and atom at the Fermi level.", "The resistivity times λ is 9.67 × 10⁻¹⁶ Ω m² in the ab plane and 9.90 along c, with a harmonic mean of 9.75."]}, "run_times": {"this_property": ["r²SCAN single point with band energies, 2 runs (8 atoms, 288 k-points): 15 s (bands at 63 k-points) and 20 s (bands at 144 k-points) on 4 vCPUs (AMD EPYC).", "r²SCAN single point with band energies, 3 runs (8 atoms, 288 k-points): from 11 s (bands at 360 k-points) to 16 s (bands at 320 k-points) on 16 vCPUs (AMD EPYC), summing to 40 s.", "BoltzTraP2, band interpolation and Boltzmann transport, 3 runs (8 atoms, 8 bands): from 10 s (63 irreducible k-points) to 13 s (360 irreducible k-points) on 4 vCPUs (AMD EPYC), summing to 33 s.", "Together these used 15 vCPU-minutes."]}}